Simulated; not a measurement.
{"formula": "Cu2MnV3(PO4)6", "space_group": "P1", "property": "orbital make-up of the electronic states", "method": {"name": "r²SCAN+U (U = 1.7 eV on Mn and 1 eV on V), with Löwdin's projections of the states", "program": "our DFT code", "known_error": "In our tests on eleven compounds of Cr to Ni, VASP's U, which acts on other orbitals than our DFT code's, gave the d states 1 to 9 points more of the valence edge, in one made the lowest empty state another band's, and moved the d states' centre up by up to 0.4 eV and the anion's p down by up to 0.6 in the five where those were compared, while another choice of orbitals often changes a share by 10 to 60% of itself."}, "notes": ["Our DFT code projects the states on free atoms' orbitals, made orthogonal by Löwdin's method, and our own script averages over energy, so counts and shares are approximate.", "A shell's centre is the mean energy of the middle 80% of its filled states, over all its element's atoms, and its marks are the means around their 10% and 90% points. Its count includes its share of the bonds, so a formally empty shell has one too.", "What a shell has below the lowest energy that is counted, as in the 2s bands of N, O and F, is left out, so its count can be short.", "Energies are from the Fermi level, and states are counted down to −12 eV. A shell may have gaps between its marks, so its centre is a mean and needn't be a level. Weight in a distant band can pull a mark far out, and the centre too.", "The U lowers the filled states of the shell that it acts on and raises the empty ones, so these figures depend on its size.", "Densities of states are of both spins, and are converged to about 5%, except beside narrow peaks and in dips. Those at the Fermi level are averaged over about 0.1 eV, so beside a steep edge they take in its tail.", "The rest of the states lies in shells that aren't named, such as most elements' outer s, or in no orbital, as between the atoms. Most metals' empty p shells aren't projected on, so their neighbours' counts and shares take in part of that weight.", "The remaining notes are on the crystal's structure and ground state.", "r²SCAN binds monovalent Cu in oxides too weakly against divalent Cu and the metal, by about 0.1 eV for each Cu atom in our test against measurement. So it makes Cu₂O unstable against CuO and Cu, though the real one is stable.", "r²SCAN+U can choose the wrong magnetic order, or give one to a crystal that really has none.", "With a U, an order of the d orbitals can distort a crystal far more than it really does."], "caution": "The crystal's structure or ground state is in some doubt; see the notes after the results.", "structure": {"cell": {"a": 8.279, "b": 8.381, "c": 8.492, "alpha": 118.15, "beta": 91.58, "gamma": 118.88}, "sites": [["Cu", "1a", 0, 0, 0], ["Cu", "1a", 0.4953, 0.9894, 0.492], ["Mn", "1a", 0.3598, 0.2814, 0.6411], ["V", "1a", 0.1391, 0.7085, 0.8537], ["V", "1a", 0.6401, 0.7093, 0.3538], ["V", "1a", 0.8564, 0.2805, 0.1359], ["P", "1a", 0.0412, 0.7789, 0.241], ["P", "1a", 0.2501, 0.5012, 0.4611], ["P", "1a", 0.4491, 0.2072, 0.9605], ["P", "1a", 0.5492, 0.7874, 0.0356], ["P", "1a", 0.7457, 0.4825, 0.5303], ["P", "1a", 0.9549, 0.1996, 0.7419], ["O", "1a", 0.0536, 0.815, 0.0775], ["O", "1a", 0.0884, 0.3373, 0.2666], ["O", "1a", 0.1134, 0.1704, 0.6825], ["O", "1a", 0.1933, 0.6238, 0.6217], ["O", "1a", 0.2363, 0.9362, 0.3998], ["O", "1a", 0.249, 0.0222, 0.9381], ["O", "1a", 0.3055, 0.3669, 0.4901], ["O", "1a", 0.379, 0.8079, 0.9953], ["O", "1a", 0.4175, 0.6803, 0.4434], ["O", "1a", 0.4439, 0.1872, 0.771], ["O", "1a", 0.4907, 0.424, 0.1225], ["O", "1a", 0.5229, 0.5835, 0.8796], ["O", "1a", 0.5581, 0.8087, 0.2268], ["O", "1a", 0.5814, 0.2998, 0.5429], ["O", "1a", 0.6072, 0.1724, 0.9987], ["O", "1a", 0.6848, 0.6135, 0.4976], ["O", "1a", 0.7484, 0.982, 0.0676], ["O", "1a", 0.7561, 0.0231, 0.5771], ["O", "1a", 0.8114, 0.3744, 0.3714], ["O", "1a", 0.8808, 0.8053, 0.3072], ["O", "1a", 0.9107, 0.655, 0.7229], ["O", "1a", 0.9345, 0.168, 0.9084], ["O", "1a", 0.9846, 0.5456, 0.1629], ["O", "1a", 0.9974, 0.4233, 0.8034]], "relaxed_in": "r²SCAN+U (U = 1.7 eV on Mn and 1 eV on V)", "starting_structure": "a calculated one from the Materials Project"}, "values": {"filled_shells": {"Cu 3d": {"electrons_per_atom": 9.4, "centre_eV": -1.89, "lower_mark_eV": -4.0, "upper_mark_eV": -0.9}, "Mn 3d": {"electrons_per_atom": 4.8, "centre_eV": -4.59, "lower_mark_eV": -7.7, "upper_mark_eV": -1.7}, "V 3d": {"electrons_per_atom": 2.9, "centre_eV": -4.46, "lower_mark_eV": -8.6, "upper_mark_eV": -1.0}, "P 3p": {"electrons_per_atom": 1.0, "centre_eV": -7.05, "lower_mark_eV": -8.4, "upper_mark_eV": -4.0}, "O 2p": {"electrons_per_atom": 5.0, "centre_eV": -4.86, "lower_mark_eV": -8.5, "upper_mark_eV": -2.3}}, "states_at_the_fermi_level_per_eV_per_atom": 0.25, "mean_states_per_eV_per_atom_in_ranges_from_the_fermi_level": {"−1.5 to 0 eV": 0.21, "−0.3 to 0 eV": 0.093, "0 to 0.3 eV": 0.18, "0 to 1.5 eV": 0.21}, "shares_at_the_fermi_level_percent": {"Cu 3d": 61, "V 3d": 17, "O 2p": 16, "P 3p": 1, "Mn 3d": 1, "the rest": 4}, "states_at_the_fermi_level_per_eV_per_atom_of_its_element": {"Cu 3d": 2.79, "Mn 3d": 0.068, "V 3d": 0.53, "P 3p": 0.015, "O 2p": 0.06}}, "ground_state": {"method": "r²SCAN+U", "program": "our DFT code", "energy_above_hull_meV_per_atom": 39, "magnetic_order": "ferrimagnetic", "kind_of_order_is_decided_in_this_method": false}, "notes_on_the_results": {"notes": ["Within 1.5 eV of the Fermi level the density of states, per eV and atom and averaged over about 0.1 eV, is highest (0.50) at the lower end of that range. Unaveraged, it is under 0.002, as in a gap or a very light band, from about −0.68 to −0.18 eV.", "The remaining notes are on the crystal's structure and ground state.", "The crystal's relaxation began in space group R3 with 36 atoms in the primitive cell, and didn't keep that symmetry.", "The magnetic order is undecided, since the lowest states are too close to rank with confidence.", "The electrons with a U may settle in several states, and this is the lowest that a search found in this cell.", "The ground state's Fermi level lies about 0.1 eV above a gap of about 0.5 eV, with 1 electron between them for every 36 atoms.", "The crystal comes out as a metal with its U, which suits insulators: a U favours moments, and an order of charges or orbitals that would open a gap can be missed."]}, "run_times": {"this_property": ["Our DFT code, r²SCAN+U single point with density of states (36 atoms, 150 k-points, 1,100-point k-mesh for the density of states, spin-polarised): 27 min on 16 vCPUs (AMD EPYC)."]}}